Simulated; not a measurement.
{"material": "amorphous B₄₂Al₃₉Ba₁₉ oxide", "family": "silicate glasses and oxynitrides", "design": {"base": "B", "second": "Al", "second_percent": 39, "third": "Ba", "third_percent": 19, "fourth": null, "fourth_percent": 0, "nitrogen": 0}, "nominal_atomic_percent": {"Al": 16.22, "B": 17.46, "Ba": 7.9, "O": 58.42}, "method": "One cell of this glass, which learned potentials quenched from the melt and DFT then relaxed. One cell's values scatter about the glass's. Springs kept the hot anions from pairing. So fast a quench leaves more disorder than a real glass has, and the composition may really crystallise or unmix. VASP then calculated the cells in r²SCAN+rVV10 at one k-point, without spin. A cell counts as relaxed if no force is over 0.15 eV/Å. A learned potential proposes how the ions follow a strain or a field, and directions in which it slides are pinned. That can leave one cell's modulus a fifth too high. The moduli are Voigt's averages, an upper bound. Neighbours are counted within 1.32 times the cation's usual distance to its three nearest anions, and their means are over the cations. The mean bond length averages each kind of bond's median. The formation energy is from the elements' crystals and molecules, whose runs had their own cutoff and k-meshes, with no correction. The electrons' responses are plain r²SCAN's. The spectrum is of independent electrons on a finer mesh, with the empty bands raised by HSE06's shift. Tauc's line is fitted where α is 30,000 to 200,000 per cm, and no gap is given where it ends well below the cells' lowest transitions. The index is at 633 nm, from ε∞ in a finite field, with that spectrum's dispersion.", "check_against_measurements": {"summary": "Against measurements on dense films and bulk glasses of oxides and oxynitrides, this method's mean error, and its root-mean-square error in a change, were: density 1% low and 5% (45 cases); Young's modulus 18% low and 21% (29 cases); index 1% high and 3% (34 cases); dielectric constant κ 3% low and 37% (76 cases); Tauc gap 13% low and 23% (31 cases, and 1 with no value). Over amorphous materials of all sorts, they were 1% high and 2% for 50 bond lengths, and 1% high and 13% for 53 coordination numbers. No formation energy or thermal conductivity was compared.", "properties": {"density": {"bar": "met", "least_change_taken_as_resolved": "12%"}, "Young's modulus": {"bar": "missed, with an error in a change of 21% (23% among films), against a bar of 11% and 64% for predicting no change", "least_change_taken_as_resolved": "26%"}, "refractive index": {"bar": "missed, with an error in a change of 4.1% among films, against a bar of 3.5% and 19% for predicting no change", "least_change_taken_as_resolved": "7%"}, "dielectric constant κ": {"bar": "missed, with an error in a change of 37% (45% among films), against a bar of 15% and 90% for predicting no change", "least_change_taken_as_resolved": "57%"}, "Tauc gap": {"bar": "missed, with an error in a change of 23%, against a bar of 9% and 39% for predicting no change", "least_change_taken_as_resolved": "26%"}, "mean bond length": {"bar": "missed, with an error in a change of 2.7% among films, against a bar of 2% and 22% for predicting no change", "least_change_taken_as_resolved": "4%"}, "mean coordination number": {"bar": "missed, with an error in a change of 13% (15% among films), against a bar of 10% and 69% for predicting no change", "least_change_taken_as_resolved": "17%"}}}, "atoms_in_the_cell": {"Al": 16, "B": 18, "Ba": 8, "O": 59}, "density_g_per_cm3": 3.335, "youngs_modulus_gpa": 56.568, "mean_coordination": 4.452, "mean_bond_length_angstrom": 2.01, "formation_energy_ev_per_atom": -2.952, "static_dielectric_constant": 8.882, "refractive_index": 1.625, "tauc_gap_ev": 5.837, "bulk_modulus_gpa": 38.722, "shear_modulus_gpa": 22.51, "electronic_dielectric_constant": 2.599, "hse06_gap_between_levels_at_gamma_ev": 5.403, "failures": [], "structure_from_the_learned_potential": {"cubic_cell_side_angstrom": 11.123, "positions_angstrom": {"Al": [[3.379, 6.465, 10.858], [2.115, 2.35, 2.819], [7.344, 0.702, 10.572], [4.512, 3.08, 4.709], [0.082, 10.576, 7.291], [0.152, 5.754, 0.052], [3.174, 4.215, 6.827], [7.698, 3.233, 4.061], [5.71, 6.334, 1.692], [9.913, 4.94, 5.178], [0.416, 8.715, 0.253], [2.615, 9.03, 2.115], [7.005, 3.549, 8.465], [9.341, 10.104, 9.713], [3.499, 5.294, 3.643], [10.134, 4.107, 9.064]], "B": [[1.166, 6.638, 2.414], [3.612, 8.744, 4.792], [4.716, 5.55, 8.79], [9.337, 8.612, 7.37], [10.042, 1.403, 9.301], [7.385, 4.408, 1.656], [8.949, 7.588, 5.283], [5.202, 1.994, 7.32], [0.803, 4.085, 6.717], [4.741, 8.586, 1.285], [1.55, 0.837, 5.358], [4.036, 0.723, 5.675], [1.375, 8.499, 8.735], [2.172, 0.273, 0.632], [0.28, 4.402, 2.668], [5.369, 2.001, 9.953], [5.188, 4.023, 0.421], [0.935, 6.125, 7.851]], "Ba": [[8.402, 8.961, 1.914], [6.291, 6.14, 5.489], [5.485, 1.119, 2.124], [2.101, 3.009, 9.927], [9.717, 1.655, 1.818], [3.924, 10.447, 8.873], [8.178, 6.605, 9.812], [7.732, 0.179, 5.981]], "O": [[4.508, 6.709, 9.519], [9.479, 8.6, 8.726], [2.739, 9.004, 3.897], [0.424, 0.532, 6.026], [0.115, 5.516, 8.747], [6.759, 2.435, 9.84], [5.988, 5.079, 8.522], [1.425, 5.397, 6.758], [1.907, 5.612, 10.98], [1.519, 1.487, 4.179], [10.614, 4.025, 6.531], [8.275, 3.753, 2.398], [1.626, 8.403, 10.071], [5.969, 8.014, 1.154], [10.45, 7.29, 0.039], [7.653, 0.287, 1.164], [8.12, 1.551, 4.045], [4.676, 5.313, 0.602], [0.894, 3.373, 2.015], [6.323, 3.666, 1.112], [2.247, 0.48, 10.442], [3.608, 7.809, 0.931], [0.223, 5.684, 1.98], [4.363, 9.714, 1.896], [4.928, 6.21, 3.2], [4.644, 1.949, 8.681], [10.767, 2.47, 8.915], [4.589, 3.097, 10.783], [7.351, 5.767, 1.439], [2.124, 6.237, 3.242], [5.006, 0.583, 6.686], [8.512, 4.371, 8.561], [4.394, 1.274, 4.483], [8.565, 7.668, 6.717], [6.584, 2.386, 7.213], [4.478, 8.5, 5.652], [8.258, 4.466, 5.147], [9.925, 6.689, 5.028], [1.745, 3.148, 6.953], [7.63, 10.364, 9.619], [10.228, 0.174, 8.627], [1.12, 7.925, 1.905], [6.002, 3.564, 4.052], [5.453, 0.742, 10.623], [4.365, 2.891, 6.507], [10.851, 4.268, 3.854], [1.67, 10.166, 1.149], [3.812, 4.909, 5.326], [9.141, 1.35, 10.308], [10.225, 4.431, 10.797], [3.39, 3.515, 3.269], [10.214, 9.886, 0.103], [1.346, 9.715, 8.109], [9.914, 9.586, 6.611], [8.185, 8.266, 4.415], [2.753, 0.359, 5.962], [1.336, 7.41, 7.9], [3.603, 4.878, 8.371], [2.578, 1.244, 1.544]]}}, "structure_relaxed_by_dft": {"cubic_cell_side_angstrom": 10.994, "positions_angstrom": {"Al": [[2.859, 6.847, 10.501], [2.076, 2.379, 2.686], [7.262, 0.577, 10.384], [4.465, 3.086, 4.568], [0.126, 10.426, 7.129], [10.977, 5.745, 0.214], [3.07, 4.144, 6.712], [7.647, 3.241, 3.975], [5.644, 6.235, 1.596], [9.816, 4.823, 5.25], [0.43, 8.704, 0.327], [2.603, 8.965, 2.174], [6.851, 3.563, 8.407], [9.329, 10.081, 9.598], [3.449, 5.294, 3.544], [9.939, 4.135, 8.982]], "B": [[1.067, 6.622, 2.5], [3.451, 8.685, 4.898], [4.521, 5.527, 8.77], [9.285, 8.498, 7.353], [10.008, 1.415, 9.213], [7.506, 4.399, 1.589], [8.878, 7.377, 5.376], [5.126, 2.001, 7.183], [0.737, 3.823, 6.684], [4.676, 8.508, 1.254], [1.564, 0.787, 5.189], [4.038, 0.719, 5.535], [1.386, 8.32, 8.553], [2.143, 0.273, 0.507], [0.213, 4.361, 2.725], [5.323, 1.871, 9.804], [5.331, 3.893, 0.387], [0.886, 5.988, 7.681]], "Ba": [[8.352, 8.639, 1.939], [6.169, 6.101, 5.45], [5.454, 1.106, 2.026], [2.173, 3.041, 9.958], [9.626, 1.465, 1.863], [3.933, 10.275, 8.605], [8.01, 6.631, 9.661], [7.838, 0.435, 6.156]], "O": [[4.222, 6.731, 9.39], [9.586, 8.531, 8.685], [2.646, 8.979, 3.95], [0.411, 0.444, 5.798], [0.002, 5.517, 8.575], [6.732, 2.268, 9.639], [5.82, 5.067, 8.599], [1.349, 5.17, 6.639], [1.722, 5.627, 10.916], [1.547, 1.451, 4.02], [10.407, 3.769, 6.566], [8.382, 3.778, 2.394], [1.67, 8.194, 9.934], [5.88, 7.918, 1.019], [10.264, 7.332, 0.161], [7.567, 0.117, 1.091], [8.056, 1.551, 4.002], [4.767, 5.113, 0.568], [0.791, 3.383, 1.959], [6.574, 3.578, 0.929], [2.209, 0.414, 10.183], [3.485, 7.797, 0.911], [0.083, 5.679, 2.099], [4.356, 9.599, 1.978], [4.846, 6.254, 3.12], [4.567, 1.92, 8.542], [10.695, 2.543, 8.983], [4.666, 2.885, 10.742], [7.349, 5.771, 1.465], [2.03, 6.21, 3.304], [5.024, 0.579, 6.533], [8.342, 4.389, 8.415], [4.363, 1.281, 4.343], [8.436, 7.549, 6.802], [6.477, 2.488, 7.076], [4.258, 8.4, 5.805], [8.149, 4.447, 5.117], [9.958, 6.567, 5.263], [1.724, 2.945, 6.905], [7.613, 10.212, 9.304], [10.214, 0.248, 8.437], [1.056, 7.907, 1.974], [5.951, 3.568, 3.876], [5.396, 0.562, 10.394], [4.271, 2.845, 6.358], [10.816, 4.176, 3.967], [1.687, 10.046, 1.1], [3.742, 4.855, 5.221], [9.087, 1.21, 10.185], [9.854, 4.558, 10.692], [3.343, 3.528, 3.131], [10.17, 9.903, 0.131], [1.348, 9.544, 7.989], [9.808, 9.432, 6.503], [8.08, 7.881, 4.425], [2.757, 0.319, 5.833], [1.424, 7.235, 7.732], [3.47, 4.796, 8.28], [2.494, 1.308, 1.373]]}}, "run_times": ["melt and quench on the learned potential PET-MAD-S 1.6 (with VASP's single points, to correct its pressure), 6 runs (101 atoms): 6,813 to 8,080 s each on 4 vCPUs (AMD EPYC).", "r²SCAN+rVV10 relaxation in VASP, 6 runs (101 atoms): 291 to 1,175 s each on 16 vCPUs (AMD EPYC, Intel Xeon).", "r²SCAN response to a field in VASP, 4 runs (101 atoms): 963 to 2,046 s each on 16 vCPUs (AMD EPYC).", "r²SCAN response to a field in VASP (again, by damped steps, as the Born charges had missed their sum rule) (101 atoms): 2,017 s on 16 vCPUs (AMD EPYC).", "r²SCAN+rVV10 force constants in VASP, 4 runs (101 atoms): 517 to 756 s each on 16 vCPUs (AMD EPYC, Intel Xeon).", "r²SCAN+rVV10 elastic constants in VASP, 6 runs (101 atoms): 705 to 1,440 s each on 16 vCPUs (AMD EPYC, Intel Xeon).", "HSE06 levels in VASP, 4 runs (101 atoms): 145 to 214 s each on 16 vCPUs (AMD EPYC, Intel Xeon).", "r²SCAN optical spectrum in VASP, 4 runs (101 atoms): 682 to 865 s each on 16 vCPUs (AMD EPYC)."]}